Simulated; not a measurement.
{"formula": "Nd3Si2O8Cl", "space_group": "Pnma", "property": "phonon spectrum", "method": {"name": "harmonic phonons by finite displacements in r²SCAN", "program": "Our DFT code for the forces and phonopy 4.13 for the interpolation, with our own scripts for the force constants and sums", "known_error": "In our tests of r²SCAN on insulators without moments, the highest optical frequency at Γ, without any longitudinal shift, was typically 1.3% from the measured one (91 crystals) and the entropy at 298 K 1.2% (62), with nine in ten within about 6 and 4%, but one soft polar mode was 30% too low."}, "notes": ["The force constants are from frozen waves at 8 distinct wavevectors, on a superlattice that is at least 12 Å across.", "The LO–TO splitting is from Born charges and ε∞ found by perturbation theory in our DFT code with r²SCAN.", "The optical frequencies at Γ are without the shift of the longitudinal modes.", "The sums over the modes are given whether or not the crystal survives to each temperature, and leave out anharmonicity and thermal expansion.", "The sums also lack the part of the 4f electrons that are held in the core.", "An instability between the calculated wavevectors could be missed, as could a weak one to a uniform strain.", "The Debye temperature is that of a Debye spectrum with the same mean frequency, and can lie far from the usual one, which rests on the sound waves.", "The dispersion's lines are in the reciprocal axes of the conventional cell, and run from Γ up to the wave that doubles the primitive cell. A point with * is interpolated, which is least sure for the lowest branches, and can make a real mode imaginary. At ζ = 0 the longitudinal modes have their shift for that direction. Only the lowest and the highest modes are listed, and … stands for the rest.", "Wavevectors q are in the reciprocal axes of the conventional cell.", "Our tests of these vibrations against measurement had no crystal with a partly filled 4f shell in the core.", "The remaining notes are on the crystal's structure and ground state.", "Nd is calculated as trivalent, with its 4f electrons held in the core, so their moment and levels are left out. Its PAW file is pslibrary's, regenerated with an added f projector that was set by agreement with VASP.", "The gap in r²SCAN is usually too narrow, but the 4f levels that are left out, above all Pr's and Tb's, can really lie inside a wide gap, and make the real one narrower still."], "values": {"has_imaginary_modes": false, "highest_frequency_cm-1": 1041, "optical_frequencies_at_gamma_cm-1": [28, 50, 57, 59, 60, 61, 64, 85, 85, 92, 97, 102, 105, 106, 106, 114, 114, 116, 117, 120, 123, 124, 127, 128, 131, 133, 135, 138, 140, 141, 146, 146, 154, 155, 158, 159, 159, 162, 167, 183, 183, 185, 188, 189, 194, 197, 198, 201, 203, 203, 204, 205, 207, 208, 208, 213, 219, 223, 225, 227, 231, 232, 233, 239, 241, 243, 247, 252, 257, 260, 261, 268, 274, 278, 279, 281, 281, 281, 284, 288, 291, 292, 296, 301, 301, 302, 309, 310, 310, 315, 317, 319, 321, 346, 347, 347, 348, 358, 372, 378, 399, 426, 429, 444, 451, 454, 457, 459, 460, 460, 467, 473, 483, 492, 492, 498, 499, 504, 519, 537, 538, 539, 541, 544, 545, 551, 555, 566, 567, 568, 569, 573, 574, 796, 803, 811, 822, 832, 832, 833, 839, 842, 850, 851, 852, 852, 855, 857, 860, 908, 914, 915, 919, 922, 937, 945, 949, 956, 957, 964, 964, 993, 993, 995, 1028], "highest_longitudinal_frequency_at_gamma_cm-1": 1031, "frequencies_at_zone_boundary_cm-1": {"q = (0, 1/2, 0)": [18, 18, 27, 27, 55, 55, 61, 61, 65, 65, 74, 74, 89, 89, 101, 101, 106, 106, 113, 113, 116, 116, 125, 125, 127, 127, 132, 132, 137, 137, 144, 144, 146, 146, 148, 148, 150, 150, 159, 159, 163, 163, 183, 183, 191, 191, 194, 194, 196, 196, 202, 202, 205, 205, 207, 207, 208, 208, 218, 218, 225, 225, 226, 226, 237, 237, 242, 242, 249, 249, 258, 258, 264, 264, 274, 274, 279, 279, 281, 281, 286, 286, 291, 291, 300, 300, 301, 301, 306, 306, 315, 315, 318, 318, 319, 319, 347, 347, 357, 357, 360, 360, 392, 392, 427, 427, 449, 449, 456, 456, 460, 460, 463, 463, 477, 477, 494, 494, 497, 497, 520, 520, 538, 538, 540, 540, 544, 544, 553, 553, 566, 566, 569, 569, 573, 573, 807, 807, 822, 822, 832, 832, 836, 836, 847, 847, 851, 851, 856, 856, 857, 857, 914, 914, 920, 920, 938, 938, 947, 947, 957, 957, 964, 964, 993, 993, 1028, 1028], "q = (0, 1/2, 1/2)": [55, 55, 71, 71, 80, 80, 83, 83, 84, 84, 90, 90, 99, 99, 103, 103, 112, 112, 114, 114, 122, 122, 124, 124, 127, 127, 134, 134, 145, 145, 150, 150, 153, 153, 156, 156, 158, 158, 177, 177, 179, 179, 185, 185, 185, 185, 187, 187, 195, 195, 197, 197, 201, 201, 205, 205, 212, 212, 219, 219, 221, 221, 236, 236, 238, 238, 242, 242, 243, 243, 252, 252, 266, 266, 270, 270, 280, 280, 285, 285, 285, 285, 291, 291, 305, 305, 309, 309, 309, 309, 319, 319, 322, 322, 323, 323, 354, 354, 354, 354, 358, 358, 374, 374, 417, 417, 430, 430, 445, 445, 449, 449, 455, 455, 457, 457, 483, 483, 484, 484, 519, 519, 521, 521, 535, 535, 561, 561, 567, 567, 575, 575, 600, 600, 603, 603, 801, 801, 808, 808, 838, 838, 841, 841, 846, 846, 848, 848, 852, 852, 855, 855, 911, 911, 911, 911, 919, 919, 934, 934, 957, 957, 957, 957, 1025, 1025, 1041, 1041], "q = (0, 0, 1/2)": [55, 55, 70, 70, 78, 78, 82, 82, 85, 85, 90, 90, 98, 98, 101, 101, 112, 112, 117, 117, 123, 123, 123, 123, 129, 129, 132, 132, 144, 144, 151, 151, 152, 152, 154, 154, 162, 162, 178, 178, 180, 180, 181, 181, 182, 182, 190, 190, 196, 196, 197, 197, 199, 199, 207, 207, 209, 209, 220, 220, 221, 221, 236, 236, 237, 237, 242, 242, 244, 244, 258, 258, 258, 258, 273, 273, 281, 281, 284, 284, 286, 286, 293, 293, 302, 302, 305, 305, 314, 314, 319, 319, 321, 321, 324, 324, 352, 352, 356, 356, 359, 359, 374, 374, 416, 416, 432, 432, 444, 444, 451, 451, 453, 453, 458, 458, 479, 479, 488, 488, 517, 517, 522, 522, 535, 535, 561, 561, 567, 567, 575, 575, 599, 599, 604, 604, 799, 799, 811, 811, 837, 837, 841, 841, 846, 846, 848, 848, 851, 851, 856, 856, 909, 909, 913, 913, 919, 919, 934, 934, 957, 957, 957, 957, 1024, 1024, 1041, 1041], "q = (1/2, 0, 0)": [56, 56, 74, 74, 79, 79, 87, 87, 93, 93, 100, 100, 101, 101, 102, 102, 110, 110, 113, 113, 116, 116, 121, 121, 130, 130, 132, 132, 136, 136, 144, 144, 146, 146, 153, 153, 157, 157, 162, 162, 166, 166, 175, 175, 176, 176, 190, 190, 190, 190, 195, 195, 197, 197, 207, 207, 215, 215, 217, 217, 226, 226, 231, 231, 233, 233, 251, 251, 257, 257, 257, 257, 260, 260, 262, 262, 264, 264, 269, 269, 288, 288, 294, 294, 297, 297, 302, 302, 306, 306, 312, 312, 315, 315, 324, 324, 340, 340, 357, 357, 360, 360, 378, 378, 452, 452, 458, 458, 460, 460, 467, 467, 475, 475, 480, 480, 482, 482, 493, 493, 513, 513, 531, 531, 544, 544, 556, 556, 559, 559, 560, 560, 566, 566, 568, 568, 801, 801, 813, 813, 840, 840, 846, 846, 852, 852, 854, 854, 856, 856, 866, 866, 913, 913, 925, 925, 947, 947, 958, 958, 958, 958, 963, 963, 995, 995, 1001, 1001], "q = (1/2, 1/2, 0)": [67, 67, 67, 67, 79, 79, 79, 79, 99, 99, 99, 99, 103, 103, 103, 103, 111, 111, 111, 111, 116, 116, 116, 116, 131, 131, 131, 131, 140, 140, 140, 140, 149, 149, 149, 149, 159, 159, 159, 159, 170, 170, 170, 170, 183, 183, 183, 183, 196, 196, 196, 196, 201, 201, 201, 201, 217, 217, 217, 217, 225, 225, 225, 225, 245, 245, 245, 245, 257, 257, 257, 257, 261, 261, 261, 261, 266, 266, 266, 266, 291, 291, 291, 291, 299, 299, 299, 299, 309, 309, 309, 309, 319, 319, 319, 319, 346, 346, 346, 346, 372, 372, 372, 372, 455, 455, 455, 455, 463, 463, 463, 463, 478, 478, 478, 478, 487, 487, 487, 487, 522, 522, 522, 522, 550, 550, 550, 550, 560, 560, 560, 560, 567, 567, 567, 567, 807, 807, 807, 807, 843, 843, 843, 843, 853, 853, 853, 853, 861, 861, 861, 861, 919, 919, 919, 919, 954, 954, 954, 954, 958, 958, 958, 958, 998, 998, 998, 998], "q = (1/2, 0, 1/2)": [77, 77, 84, 84, 84, 84, 92, 92, 95, 95, 97, 97, 106, 106, 112, 112, 114, 114, 117, 117, 118, 118, 122, 122, 132, 132, 135, 135, 150, 150, 153, 153, 154, 154, 163, 163, 170, 170, 173, 173, 181, 181, 186, 186, 190, 190, 191, 191, 199, 199, 199, 199, 200, 200, 202, 202, 207, 207, 208, 208, 225, 225, 226, 226, 240, 240, 246, 246, 253, 253, 256, 256, 264, 264, 266, 266, 268, 268, 279, 279, 294, 294, 300, 300, 301, 301, 303, 303, 307, 307, 315, 315, 317, 317, 326, 326, 341, 341, 353, 353, 355, 355, 367, 367, 429, 429, 436, 436, 439, 439, 443, 443, 461, 461, 466, 466, 478, 478, 489, 489, 514, 514, 531, 531, 544, 544, 558, 558, 573, 573, 581, 581, 586, 586, 594, 594, 802, 802, 811, 811, 839, 839, 842, 842, 849, 849, 850, 850, 850, 850, 854, 854, 921, 921, 922, 922, 928, 928, 932, 932, 963, 963, 967, 967, 1013, 1013, 1022, 1022], "q = (1/2, 1/2, 1/2)": [81, 81, 81, 81, 86, 86, 86, 86, 100, 100, 100, 100, 105, 105, 105, 105, 116, 116, 116, 116, 120, 120, 120, 120, 133, 133, 133, 133, 150, 150, 150, 150, 159, 159, 159, 159, 172, 172, 172, 172, 185, 185, 185, 185, 189, 189, 189, 189, 198, 198, 198, 198, 201, 201, 201, 201, 209, 209, 209, 209, 224, 224, 224, 224, 243, 243, 243, 243, 256, 256, 256, 256, 263, 263, 263, 263, 275, 275, 275, 275, 296, 296, 296, 296, 302, 302, 302, 302, 310, 310, 310, 310, 323, 323, 323, 323, 345, 345, 345, 345, 363, 363, 363, 363, 432, 432, 432, 432, 442, 442, 442, 442, 463, 463, 463, 463, 483, 483, 483, 483, 522, 522, 522, 522, 552, 552, 552, 552, 576, 576, 576, 576, 590, 590, 590, 590, 806, 806, 806, 806, 841, 841, 841, 841, 849, 849, 849, 849, 852, 852, 852, 852, 922, 922, 922, 922, 930, 930, 930, 930, 964, 964, 964, 964, 1018, 1018, 1018, 1018]}, "dispersion_cm-1": {"(ζ, 0, 0)": {"ζ = 0": [0, 0, 0, 28, 50, 57, 59, 61, 64, 64, 85, 85, 92, 97, 102, 105, 106, "…", 985, 993, 993, 995, 1031], "ζ = 1/4*": [28, 40, 60, 67, 68, 72, 77, 77, 79, 82, 91, 93, 93, 98, 104, 105, "…", 980, 994, 995, 995, 1016], "ζ = 1/2": [56, 56, 74, 74, 79, 79, 87, 87, 93, 93, 100, 100, 101, 101, 102, 102, 110, 110, 113, 113, 116, 116, 121, 121, 130, 130, 132, 132, 136, 136, "…", 958, 958, 958, 958, 963, 963, 995, 995, 1001, 1001]}, "(0, ζ, 0)": {"ζ = 0": [0, 0, 0, 28, 50, 57, 59, 60, 61, 64, 85, 85, 92, 97, 102, 105, 106, "…", 957, 964, 964, 993, 993, 1028, 1028], "ζ = 1/4*": [9, 14, 23, 31, 40, 60, 60, 61, 64, 65, 82, 86, 86, 91, 98, "…", 957, 964, 964, 993, 993, 1028, 1028], "ζ = 1/2": [18, 18, 27, 27, 55, 55, 61, 61, 65, 65, 75, 75, 89, 89, 101, 101, 106, 106, 113, 113, 116, 116, 125, 125, 127, 127, 132, 132, 137, 137, "…", 947, 947, 957, 957, 964, 964, 993, 993, 1028, 1028]}, "(0, 0, ζ)": {"ζ = 0": [0, 0, 0, 28, 50, 57, 59, 60, 61, 64, 85, 85, 92, 97, 102, 105, 106, "…", 993, 993, 995, 1028, 1028], "ζ = 1/4*": [36, 42, 49, 57, 61, 69, 69, 72, 79, 85, 89, 97, 98, 100, 104, "…", 968, 1001, 1018, 1034, 1038], "ζ = 1/2": [55, 55, 70, 70, 79, 79, 82, 82, 85, 85, 90, 90, 98, 98, 101, 101, 112, 112, 117, 117, 123, 123, 123, 123, 129, 129, 132, 132, 144, 144, 151, 151, "…", 934, 934, 957, 957, 957, 957, 1024, 1024, 1041, 1041]}}, "density_of_states": {"bin_width_cm-1": 100, "percent_of_modes": [8, 24, 20, 11, 10, 9, 0, 0, 9, 8, 2]}, "mean_frequency_cm-1": 395, "mean_frequency_by_element_cm-1": {"Nd": 146, "Si": 588, "O": 468, "Cl": 173}, "debye_temperature_of_the_mean_frequency_K": 757, "widest_gap_cm-1": 192, "branch_groups": [{"branches": 104, "range_cm-1": [0, 401], "kinetic_energy_percent": {"O": 46, "Nd": 34, "Cl": 12}}, {"branches": 32, "range_cm-1": [413, 604], "kinetic_energy_percent": {"O": 81, "Si": 18}}, {"branches": 4, "range_cm-1": [796, 822], "kinetic_energy_percent": {"O": 63, "Si": 37}}, {"branches": 12, "range_cm-1": [832, 884], "kinetic_energy_percent": {"O": 78, "Si": 21}}, {"branches": 16, "range_cm-1": [908, 1041], "kinetic_energy_percent": {"O": 63, "Si": 37}}], "zero_point_energy_meV_per_atom": 73.4, "vibrational_free_energy_meV_per_atom": {"50 K": 73, "100 K": 72, "200 K": 62, "298 K": 45, "600 K": -41, "1000 K": -210}, "vibrational_entropy_J_per_K_mol_atoms": {"50 K": 1.4, "100 K": 5.2, "200 K": 13.2, "298 K": 19.8, "600 K": 34.3, "1000 K": 46.2}, "isochoric_heat_capacity_J_per_K_mol_atoms": {"50 K": 3.2, "100 K": 8.4, "200 K": 14.8, "298 K": 18.2, "600 K": 22.6, "1000 K": 24.0}, "isochoric_specific_heat_at_298_K_J_per_g_K": 0.392, "mean_on_site_force_constant_N_per_m": {"Nd": 227, "Si": 720, "O": 271, "Cl": 72}, "rms_displacement_along_one_axis_at_298_K_Å": {"Nd": 0.067, "Si": 0.064, "O": 0.086, "Cl": 0.116}, "rms_displacement_along_one_axis_at_0_K_Å": {"Nd": 0.031, "Si": 0.04, "O": 0.057, "Cl": 0.058}, "rms_displacement_by_axis_at_298_K_Å": {"Nd": {"a": 0.065, "b": 0.069, "c": 0.066}, "Si": {"a": 0.066, "b": 0.066, "c": 0.059}, "O": {"a": 0.086, "b": 0.091, "c": 0.08}, "Cl": {"a": 0.145, "b": 0.084, "c": 0.111}}}, "structure": {"cell": {"a": 7.132, "b": 18.228, "c": 6.329}, "sites": [["Nd", "4c", 0.1939, 0.25, 0.1182], ["Nd", "8d", 0.0232, 0.5912, 0.3739], ["Si", "8d", 0.0321, 0.6, 0.8785], ["O", "8d", 0.0172, 0.5313, 0.7178], ["O", "8d", 0.0448, 0.6736, 0.724], ["O", "8d", 0.152, 0.1185, 0.9726], ["O", "8d", 0.2022, 0.5954, 0.0465], ["Cl", "4c", 0.4425, 0.25, 0.7583]], "relaxed_in": "r²SCAN", "starting_structure": "a measured one from the Crystallography Open Database"}, "ground_state": {"method": "r²SCAN", "program": "our DFT code", "energy_above_hull_meV_per_atom": 0, "magnetic_order_without_4f_moments": "none"}, "notes_on_the_results": {"notes": ["The zone's boundary is listed only where a wave doubles the cell. The softest mode there has 68% of its kinetic energy on Nd and 18% on O, and moves the atoms mostly along a."]}, "run_times": {"this_property": ["Our DFT code, r²SCAN single point, 196 runs: from 29 s (56 atoms, 32 k-points) to 6.0 min (112 atoms, 16 k-points) on 16 vCPUs, summing to 6.3 h.", "Our DFT code, r²SCAN DFPT permittivity and Born charges with their ground state (56 atoms, 12 k-points): 4.2 min on 16 vCPUs (AMD EPYC).", "phonopy, phonon spectrum and thermal properties from given force constants (56 atoms): 29 s on 4 vCPUs (Intel Xeon).", "phonopy, phonon density of states from given force constants (56 atoms): 4 s on 4 vCPUs (Intel Xeon).", "phonopy, phonon dispersion from given force constants (56 atoms): 3 s on 4 vCPUs (Intel Xeon).", "Together these used 102 vCPU-hours."]}}